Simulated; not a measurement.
{"formula": "SrCaCo", "space_group": "C2/m", "property": "magnetic ground state among collinear orders", "method": {"name": "r²SCAN+rVV10", "program": "dft", "known_error": "On metals of V to Ni other than oxides and halides in our tests, it told rightly whether a magnet has a net moment or is an antiferromagnet in 82 of 96, made strong magnets' net moments 14% too large on average, and gave moments to 13 of 22 that have no magnetic order. Its competing phases and elements may have used any of our builds. Put on one zero, their energies agreed within 0.13 meV per atom in nine of ten, but about one magnetic run in fifty ended in another state."}, "notes": ["The moments are spins alone, and a site's is that within a sphere whose radius is about 0.4 of its atom's shortest bond.", "r²SCAN puts the magnetic metals Cr, Fe and Co too low in energy beside many of their compounds, so one that has been made can seem unstable, most of all where that element is among its competing phases.", "Plain r²SCAN's moments in the antiferromagnetic metals that we tested were about right where the measured ones are large, but 1 to 2 μB too high where those are about 2 μB or less. Plain r²SCAN also gives moments, small or large, to many metals that have no magnetic order."], "caution": "Some of these results are doubtful; see the notes after them.", "values": {"magnetic_order": "antiferromagnetic", "kind_of_order_is_decided_in_this_method": true, "net_moment_μB_per_formula_unit": 0.0, "site_moments_μB": {"Sr": [0.05, -0.05], "Ca": [0.07, -0.07], "Co": [1.75, -1.75]}, "list_of_orders": [{"order": "the ground state's order (spins opposed in none of the Co–Co pairs at 2.25 Å, all at 5.85 Å and none at 7.84 Å)", "energy_meV_per_magnetic_atom": -19.3}, {"order": "spins opposed in none of the Co–Co pairs at 2.25 Å, all at 5.85 Å and all at 7.84 Å", "energy_meV_per_magnetic_atom": -16.8}, {"order": "parallel spins", "energy_meV_per_magnetic_atom": 0}, {"order": "spins opposed in none of the Co–Co pairs at 2.25 Å, none at 5.85 Å and all at 7.84 Å", "energy_meV_per_magnetic_atom": 5.7}, {"order": "spins opposed in all of the Co–Co pairs at 2.25 Å, all at 5.85 Å and none at 7.84 Å (1.1 μB on Co)", "energy_meV_per_magnetic_atom": 277}]}, "structure": {"cell": {"a": 15.715, "b": 4.051, "c": 6.497, "beta": 100.02}, "sites": [["Sr", "4i", 0.0852, 0, 0.2863], ["Ca", "4i", 0.3302, 0, 0.1884], ["Co", "4i", 0.2578, 0, 0.5765]], "relaxed_in": "r²SCAN+rVV10", "starting_structure": "a calculated one from the Alexandria database"}, "ground_state": {"method": "r²SCAN+rVV10", "program": "dft", "energy_above_hull_meV_per_atom": 164}, "notes_on_the_results": {"notes": ["By their coarse meshes of k-points, the list's energies can be several meV off.", "Spins are parallel out to 4.05 Å, and opposed in all of the Co–Co pairs at 5.91 Å and in none at 6.16 Å. The spins form (001) layers 1.0 to 5.4 Å apart, two up and two down.", "This is the lowest state found from 13 collinear starts. The list's distances and energies, per Co, are from rougher runs with fewer k-points, on the structure relaxed from parallel spins. With the two compared states relaxed and with the full k-points, this state lies 18.8 meV per Co below parallel spins. The list leaves out further states, from +131 up."]}}